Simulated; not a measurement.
{"material": "amorphous Ta₀.₉Sm₀.₁O₂.₄ on monolayer WS₂", "family": "amorphous insulators on monolayer channels", "design": {"channel": "WS2", "host": "Ta", "guest": "Sm", "share": 0.1, "nitrogen": 0}, "what": "one periodic stack of amorphous Ta₀.₉Sm₀.₁O₂.₄ and monolayer WS₂, with two interfaces", "formula": "Sm3Ta27W12H8O76S24", "method": "A stack is periodic, with one perfect trigonal prismatic sheet of 12 formula units between the two faces of a film of the insulator. The film was melted and quenched alone by the learned potential PET-MAD, with every mass set to 25 u, and four hydrogens on each face, which extra anions balance (two H₂O in an oxide). Restraints kept it within 21 Å, the anions apart, and each hydrogen on an anion near its face. That potential, with D3's dispersion, laid the sheet on the film and set the stack's height. Then r²SCAN+rVV10 relaxed its atoms for up to about eight steps at Γ, and r²SCAN at one other k-point lined up the sheet and the film's middle by the potentials at their atoms. The insulator's edges are medians over 6 cells of the glass alone, which PET-MAD quenched and r²SCAN relaxed. They are from PBE0 with 1/ε∞ of exact exchange, in one snapshot of PET-MAD's zero-point and 300 K vibrations. The sheet is cut from the 2H crystal, as r²SCAN+rVV10 relaxes that. Its edges are the free sheet's in HSE06, each moved as spin–orbit coupling moves r²SCAN's. The code is our DFT code, but for the crystal, the spin–orbit shifts and the glass's ε∞, which are VASP's.", "check_against_measurements": {"summary": "This method failed its check, against 20 barriers for holes by photoemission on MoS₂ and WS₂ of one or more layers. A change of insulator was 1.31 eV off (root mean square), where 0.5 was allowed and predicting no change gives 1.28. The values were 1.0 eV off, and the worst, one each of TiO₂ and ZnO, 2.5 eV. Three changes of channel on silica were 0.95 eV off, against 0.57. Six conduction edges by internal photoemission were from 0.4 eV too low to 1.4 eV too high. These figures are from before hydrogen was tethered to the anions in the melt. The channel's gap, which the barrier for electrons subtracts, is unchecked, as are the density, the permittivity and the bonds.", "properties": {}}, "known_limit": "Where our DFT code holds a lanthanide's 4f shell in the core, it uses pslibrary's PAW files with an added f projector. That projector was set by agreement with VASP, so a repeat in VASP isn't wholly independent.", "caveats": ["The barriers rest on the dipoles of the film's faces, which the potential and the assumed amount of hydrogen set, and the standard errors leave that out. The potential feels no long-range field, and nothing keeps a film unpolarised. So a stack's barriers are for the film's middle, between faces whose own can differ by 2 eV. An insulator that is grown on a sheet may meet it quite differently, and its screening of the sheet's gap isn't included.", "A stack has a gap if r²SCAN gives it over 0.3 eV at its one k-point. The others are averaged in, and the mean is unsound if they are the majority.", "The learned potential treated Sm as Y. DFT has Sm with its 4f shell in the core, so the edges leave out any 4f levels.", "By our own rule, a cell is partly crystallised if its cations' strongest Bragg peak is over half a perfect crystal's. Glassy ones have 0.15 to 0.4 of it, and some lie between.", "The hybrid's gaps of these glasses can miss those of real films by about 2 eV either way. Silica's is 9.9 eV against a measured 8.9 (Afanas'ev and Stesmans, 2000).", "The quick quench leaves defects in some films, such as molecules of water, or silicon with under four anions."], "this_stack": {"electron_barrier_ev": 0.376, "hole_barrier_ev": 3.207, "r2scan_gap_at_one_k_point_ev": 1.875}, "mean_of_all_stacks": {"electron_barrier_ev": 0.81, "hole_barrier_ev": 2.774, "percent_with_a_gap": 100.0}, "partly_crystallised": false, "strongest_bragg_peak_of_the_cations": 0.293, "closest_pair_across_without_hydrogen": {"atoms": "S–O", "angstrom": 2.83}, "hydrogens_on_no_anion": 0, "quench_ps": 14.4, "structure_from_learned_potential": {"lattice_angstrom": [[10.97, 0.0, 0.0], [-5.485, 9.5, 0.0], [0.0, 0.0, 24.163]], "sites_fractional": [["W", 0.1668, 0.6685, 0.0639], ["S", 0.8319, 0.335, 0.9983], ["S", 0.8327, 0.3376, 0.1267], ["W", 0.3325, 0.0008, 0.065], ["S", 0.0008, 0.6696, 0.9987], ["S", 0.9991, 0.6681, 0.1281], ["W", 0.1664, 0.1684, 0.0639], ["S", 0.8329, 0.8353, 0.9994], ["S", 0.8339, 0.8365, 0.1286], ["W", 0.3328, 0.5018, 0.0639], ["S", 0.0, 0.1685, 0.9988], ["S", 0.9998, 0.1696, 0.1278], ["W", 0.4996, 0.8356, 0.0647], ["S", 0.1668, 0.5017, 0.999], ["S", 0.1652, 0.5004, 0.1283], ["W", 0.4998, 0.3352, 0.064], ["S", 0.1678, 0.0025, 0.9995], ["S", 0.1661, 0.0028, 0.129], ["W", 0.6666, 0.6694, 0.0644], ["S", 0.3332, 0.3347, 0.9996], ["S", 0.3335, 0.3355, 0.1282], ["W", 0.8332, 0.0022, 0.0638], ["S", 0.5001, 0.6699, 0.0001], ["S", 0.4992, 0.668, 0.1289], ["W", 0.6663, 0.1683, 0.0636], ["S", 0.3339, 0.8359, 0.9998], ["S", 0.3324, 0.8345, 0.1294], ["W", 0.833, 0.5031, 0.0629], ["S", 0.4978, 0.1662, 0.0003], ["S", 0.5013, 0.1693, 0.1287], ["W", 0.0004, 0.8357, 0.0639], ["S", 0.6656, 0.5035, 0.9998], ["S", 0.667, 0.5022, 0.1284], ["W", 0.9994, 0.3354, 0.0631], ["S", 0.666, 0.001, 0.9994], ["S", 0.6679, 0.0039, 0.1288], ["O", 0.1932, 0.2829, 0.2449], ["Ta", 0.9964, 0.1278, 0.3964], ["O", 0.0037, 0.2761, 0.4444], ["O", 0.1018, 0.9898, 0.5033], ["O", 0.5316, 0.9133, 0.7695], ["O", 0.1354, 0.2944, 0.7506], ["O", 0.4672, 0.5017, 0.8925], ["O", 0.7538, 0.5929, 0.6592], ["O", 0.0481, 0.6096, 0.6566], ["O", 0.0465, 0.9793, 0.6178], ["O", 0.2649, 0.506, 0.6678], ["O", 0.7914, 0.0054, 0.4088], ["O", 0.8704, 0.5613, 0.7579], ["O", 0.1425, 0.8532, 0.794], ["O", 0.1787, 0.1255, 0.8422], ["O", 0.6388, 0.0955, 0.8737], ["O", 0.9239, 0.5718, 0.4312], ["O", 0.3748, 0.4388, 0.5154], ["Ta", 0.441, 0.2004, 0.3205], ["O", 0.8583, 0.3621, 0.3424], ["Ta", 0.7677, 0.409, 0.3966], ["O", 0.0633, 0.031, 0.7468], ["Ta", 0.1998, 0.9981, 0.4362], ["Ta", 0.8171, 0.2072, 0.6847], ["Ta", 0.2716, 0.0553, 0.7817], ["O", 0.6559, 0.7503, 0.4143], ["Sm", 0.8787, 0.2304, 0.5232], ["O", 0.5847, 0.4922, 0.45], ["Ta", 0.6778, 0.9969, 0.8215], ["Ta", 0.316, 0.3839, 0.7183], ["O", 0.5972, 0.8103, 0.8552], ["Ta", 0.0723, 0.7023, 0.7444], ["Ta", 0.5949, 0.5666, 0.5212], ["O", 0.1745, 0.5518, 0.4631], ["Ta", 0.6289, 0.69, 0.6597], ["O", 0.5498, 0.7325, 0.5149], ["O", 0.192, 0.2258, 0.4259], ["O", 0.7433, 0.292, 0.4594], ["O", 0.8934, 0.087, 0.6841], ["O", 0.8071, 0.3746, 0.8511], ["Ta", 0.6019, 0.2523, 0.8505], ["O", 0.5105, 0.7656, 0.6737], ["Ta", 0.4514, 0.6211, 0.8439], ["O", 0.5304, 0.5064, 0.7068], ["O", 0.3588, 0.0101, 0.7229], ["O", 0.6626, 0.023, 0.5018], ["O", 0.504, 0.5655, 0.5988], ["O", 0.3736, 0.1783, 0.2463], ["Ta", 0.457, 0.9176, 0.6975], ["Ta", 0.0468, 0.1489, 0.806], ["O", 0.0295, 0.976, 0.393], ["O", 0.3756, 0.5324, 0.7773], ["O", 0.5871, 0.2337, 0.3747], ["O", 0.3389, 0.2371, 0.7462], ["O", 0.3735, 0.1073, 0.4681], ["O", 0.9752, 0.1891, 0.3274], ["Ta", 0.6269, 0.8617, 0.3566], ["Ta", 0.9431, 0.386, 0.8018], ["Ta", 0.7072, 0.8794, 0.4839], ["O", 0.3626, 0.5022, 0.41], ["O", 0.2506, 0.5913, 0.574], ["O", 0.3459, 0.852, 0.6289], ["O", 0.9552, 0.4683, 0.5313], ["O", 0.5042, 0.9037, 0.3884], ["O", 0.018, 0.2931, 0.8425], ["O", 0.4117, 0.0936, 0.8316], ["O", 0.6621, 0.6296, 0.8045], ["Ta", 0.9362, 0.9286, 0.6856], ["O", 0.7091, 0.9947, 0.2984], ["O", 0.175, 0.8199, 0.4496], ["O", 0.715, 0.3425, 0.6809], ["O", 0.9542, 0.3747, 0.7224], ["O", 0.5979, 0.3433, 0.7846], ["Ta", 0.0583, 0.6273, 0.486], ["O", 0.7875, 0.8242, 0.6168], ["Ta", 0.5404, 0.5435, 0.3773], ["O", 0.1281, 0.3242, 0.5416], ["O", 0.0828, 0.5754, 0.8053], ["O", 0.3003, 0.6347, 0.8715], ["Sm", 0.8461, 0.4897, 0.6054], ["O", 0.7015, 0.5194, 0.3585], ["O", 0.6095, 0.1867, 0.2759], ["Ta", 0.288, 0.4361, 0.5891], ["O", 0.7698, 0.1694, 0.773], ["O", 0.8829, 0.2531, 0.2297], ["Ta", 0.9591, 0.8794, 0.5524], ["O", 0.6225, 0.0671, 0.6717], ["O", 0.5546, 0.3331, 0.9027], ["O", 0.4337, 0.3603, 0.3386], ["O", 0.8802, 0.0039, 0.5235], ["O", 0.7819, 0.745, 0.5097], ["O", 0.544, 0.6799, 0.3229], ["O", 0.3008, 0.0535, 0.3597], ["Ta", 0.6908, 0.4673, 0.7235], ["O", 0.2854, 0.3062, 0.6412], ["Ta", 0.8093, 0.1996, 0.2943], ["O", 0.0043, 0.7268, 0.5461], ["O", 0.8553, 0.2752, 0.6114], ["Sm", 0.548, 0.0869, 0.4456], ["O", 0.6763, 0.4767, 0.5539], ["Ta", 0.2166, 0.3984, 0.4625], ["Ta", 0.2335, 0.6589, 0.644], ["O", 0.86, 0.0074, 0.8239], ["O", 0.0088, 0.8033, 0.7002], ["O", 0.7579, 0.802, 0.7219], ["O", 0.2585, 0.7298, 0.7234], ["H", 0.1739, 0.3389, 0.2196], ["H", 0.1166, 0.2475, 0.2713], ["H", 0.3064, 0.2101, 0.2374], ["H", 0.5883, 0.1761, 0.2367], ["H", 0.2183, 0.6224, 0.85], ["H", 0.5008, 0.4302, 0.8971], ["H", 0.728, 0.6464, 0.834], ["H", 0.7098, 0.7133, 0.7795]]}, "structure_after_r2scan": {"lattice_angstrom": [[10.97, 0.0, 0.0], [-5.485, 9.5, 0.0], [0.0, 0.0, 24.163]], "sites_fractional": [["W", 0.1684, 0.6748, 0.0636], ["S", 0.8344, 0.3418, 0.9977], ["S", 0.8351, 0.3436, 0.1273], ["W", 0.3345, 0.0075, 0.0645], ["S", 0.0026, 0.676, 0.9983], ["S", 0.0012, 0.6746, 0.1283], ["W", 0.1688, 0.1746, 0.0633], ["S", 0.8346, 0.8414, 0.9987], ["S", 0.8356, 0.8424, 0.129], ["W", 0.3347, 0.508, 0.0636], ["S", 0.0015, 0.1743, 0.9982], ["S", 0.0022, 0.1758, 0.1275], ["W", 0.5014, 0.8422, 0.0644], ["S", 0.1687, 0.5084, 0.9984], ["S", 0.1673, 0.5073, 0.1285], ["W", 0.5023, 0.3417, 0.0637], ["S", 0.169, 0.0079, 0.9987], ["S", 0.1676, 0.0082, 0.1289], ["W", 0.6683, 0.676, 0.0644], ["S", 0.3353, 0.341, 0.9988], ["S", 0.3356, 0.3416, 0.1284], ["W", 0.8348, 0.008, 0.0636], ["S", 0.5016, 0.6768, 0.9996], ["S", 0.5007, 0.6747, 0.1292], ["W", 0.6689, 0.175, 0.0633], ["S", 0.3353, 0.8421, 0.9991], ["S", 0.334, 0.8408, 0.1293], ["W", 0.835, 0.5092, 0.0629], ["S", 0.5001, 0.1726, 0.9996], ["S", 0.5034, 0.1751, 0.1288], ["W", 0.0018, 0.8419, 0.0637], ["S", 0.6683, 0.5109, 0.9994], ["S", 0.669, 0.5086, 0.1288], ["W", 0.0013, 0.342, 0.0629], ["S", 0.668, 0.0072, 0.9989], ["S", 0.669, 0.0092, 0.1289], ["O", 0.1819, 0.2431, 0.2468], ["Ta", 0.9881, 0.1164, 0.3977], ["O", 0.0047, 0.2741, 0.4426], ["O", 0.1006, 0.9875, 0.5063], ["O", 0.5437, 0.9308, 0.7674], ["O", 0.1238, 0.3064, 0.7575], ["O", 0.4686, 0.4986, 0.8912], ["O", 0.7451, 0.6009, 0.6608], ["O", 0.0649, 0.6284, 0.6597], ["O", 0.0372, 0.9725, 0.6176], ["O", 0.2581, 0.5071, 0.6697], ["O", 0.7832, 0.9981, 0.4075], ["O", 0.8706, 0.5753, 0.7558], ["O", 0.148, 0.861, 0.7922], ["O", 0.1771, 0.1192, 0.8445], ["O", 0.6483, 0.0993, 0.8706], ["O", 0.936, 0.5686, 0.4275], ["O", 0.368, 0.4302, 0.5175], ["Ta", 0.4432, 0.1885, 0.3191], ["O", 0.8657, 0.3558, 0.3397], ["Ta", 0.7763, 0.4027, 0.3944], ["O", 0.0548, 0.0405, 0.7465], ["Ta", 0.2012, 0.0047, 0.4395], ["Ta", 0.8226, 0.2143, 0.6835], ["Ta", 0.2748, 0.0622, 0.7859], ["O", 0.6553, 0.743, 0.4125], ["Sm", 0.872, 0.2254, 0.5228], ["O", 0.5776, 0.4858, 0.4511], ["Ta", 0.6856, 0.9957, 0.8212], ["Ta", 0.3062, 0.3877, 0.7216], ["O", 0.5962, 0.8081, 0.8522], ["Ta", 0.0734, 0.7063, 0.7426], ["Ta", 0.5862, 0.5583, 0.5221], ["O", 0.1793, 0.5499, 0.4633], ["Ta", 0.6198, 0.6932, 0.66], ["O", 0.5387, 0.7207, 0.5117], ["O", 0.186, 0.2128, 0.4297], ["O", 0.743, 0.2874, 0.4582], ["O", 0.8988, 0.0954, 0.6756], ["O", 0.8178, 0.3694, 0.8404], ["Ta", 0.612, 0.2583, 0.8494], ["O", 0.4911, 0.7628, 0.6715], ["Ta", 0.4469, 0.6199, 0.8463], ["O", 0.5194, 0.5083, 0.707], ["O", 0.3669, 0.0321, 0.7229], ["O", 0.6537, 0.011, 0.5011], ["O", 0.4953, 0.5638, 0.5995], ["O", 0.3623, 0.1542, 0.2482], ["Ta", 0.4579, 0.9359, 0.6983], ["Ta", 0.0424, 0.1449, 0.8113], ["O", 0.0285, 0.9697, 0.3942], ["O", 0.3697, 0.5391, 0.7792], ["O", 0.5968, 0.2303, 0.3716], ["O", 0.3293, 0.244, 0.7516], ["O", 0.3723, 0.1195, 0.472], ["O", 0.9731, 0.1748, 0.3278], ["Ta", 0.6212, 0.8493, 0.3538], ["Ta", 0.9659, 0.3808, 0.799], ["Ta", 0.6981, 0.8687, 0.4819], ["O", 0.3591, 0.4885, 0.4094], ["O", 0.2515, 0.596, 0.5757], ["O", 0.3532, 0.8693, 0.6282], ["O", 0.9569, 0.4714, 0.529], ["O", 0.4956, 0.8866, 0.3856], ["O", 0.0266, 0.2906, 0.8512], ["O", 0.4176, 0.0989, 0.8334], ["O", 0.6657, 0.6271, 0.801], ["Ta", 0.9317, 0.9328, 0.686], ["O", 0.7075, 0.9852, 0.2972], ["O", 0.1841, 0.8274, 0.4538], ["O", 0.7157, 0.3515, 0.6832], ["O", 0.9551, 0.3864, 0.7191], ["O", 0.5952, 0.3446, 0.7846], ["Ta", 0.0646, 0.628, 0.4843], ["O", 0.7744, 0.8228, 0.615], ["Ta", 0.5381, 0.5316, 0.3771], ["O", 0.1249, 0.3249, 0.5423], ["O", 0.0868, 0.5764, 0.8011], ["O", 0.3008, 0.6388, 0.8763], ["Sm", 0.854, 0.5026, 0.6064], ["O", 0.7043, 0.5126, 0.3615], ["O", 0.611, 0.1781, 0.2738], ["Ta", 0.2816, 0.435, 0.5915], ["O", 0.8045, 0.1643, 0.7715], ["O", 0.8865, 0.2413, 0.2286], ["Ta", 0.9512, 0.8748, 0.5521], ["O", 0.6273, 0.0786, 0.671], ["O", 0.576, 0.3461, 0.902], ["O", 0.4385, 0.3501, 0.3374], ["O", 0.8774, 0.9975, 0.518], ["O", 0.7719, 0.737, 0.5105], ["O", 0.5402, 0.6651, 0.3223], ["O", 0.3133, 0.0481, 0.3648], ["Ta", 0.6884, 0.4753, 0.7251], ["O", 0.2737, 0.3056, 0.6452], ["Ta", 0.8101, 0.1904, 0.2925], ["O", 0.9972, 0.7245, 0.5448], ["O", 0.8593, 0.287, 0.6113], ["Sm", 0.5338, 0.0752, 0.4434], ["O", 0.6657, 0.4691, 0.5565], ["Ta", 0.2151, 0.3914, 0.4631], ["Ta", 0.2524, 0.6758, 0.6455], ["O", 0.8636, 0.9973, 0.8314], ["O", 0.0046, 0.8099, 0.7017], ["O", 0.748, 0.814, 0.721], ["O", 0.2695, 0.7502, 0.7248], ["H", 0.1412, 0.2592, 0.2141], ["H", 0.1091, 0.2129, 0.2748], ["H", 0.288, 0.1799, 0.2408], ["H", 0.5892, 0.167, 0.2345], ["H", 0.2226, 0.6312, 0.854], ["H", 0.51, 0.4336, 0.8965], ["H", 0.7308, 0.6386, 0.8304], ["H", 0.711, 0.7164, 0.7795]]}, "definitions": "The barrier for holes is the channel's valence edge less the insulator's, and that for electrons is the insulator's conduction edge less the channel's. By our own rule, the glass's valence edge passes over one filled level for every 20 anions, which in oxides usually puts it 0.2 to 0.7 eV under the highest, and with nitrogen can put it further. Its conduction edge passes over up to as many empty levels that are spread over fewer than ten atoms.", "run_times": ["r²SCAN and HSE06 on the channel in our DFT code, 2 runs (3 to 12 atoms): 22 to 28 s each on 16 vCPUs (AMD EPYC, Intel Xeon).", "melt, quench and vibrations of the glass with PET-MAD, 6 runs (102 atoms): 1,715 to 2,418 s each on 4 vCPUs (AMD EPYC).", "r²SCAN relaxation of the glass in our DFT code, 6 runs (102 atoms): 250 to 516 s each on 16 vCPUs (AMD EPYC, Intel Xeon).", "levels of the glass in our DFT code, once with HSE06 and twice with dielectric-dependent PBE0, 6 runs (102 atoms): 305 to 469 s each on 16 vCPUs (AMD EPYC, Intel Xeon).", "melt and quench of the film with PET-MAD, 16 runs (114 atoms): 1,420 to 2,032 s each on 4 vCPUs (AMD EPYC).", "relaxation of the sheet on the film with PET-MAD and D3, 16 runs (150 atoms): 316 to 597 s each on 4 vCPUs (AMD EPYC).", "r²SCAN+rVV10 relaxation of the stack in our DFT code, 16 runs (150 atoms): 61 to 243 s each on 16 vCPUs (AMD EPYC, Intel Xeon)."]}